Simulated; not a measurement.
{"reaction": "La(iBu)3 → LaH(iBu)2 + Me2C=CH2", "what": "β-Hydride elimination from iBu in triisobutyllanthanum, in the gas", "ligands": {"iBu": "isobutyl"}, "about": "Each species is calculated as one uncharged molecule in vacuum, in its lowest form found, whatever its form in a real solid, liquid or vapour. Molecules are chosen to fill series, and some have never been made.", "series": ["β-Hydride elimination from iBu in M(iBu)3, in the gas", "β-Hydride elimination from X in LaX3, in the gas"], "method": {"program": "The DFT code, in Gaussian basis sets, with all electrons and scalar relativity (X2C).", "structures": "Shapes, conformers and spins were searched with the learned potential OrbMol-v2. The lowest few of each spin were then relaxed in PBE0-D3(BJ), which also gave the harmonic vibrations. That used x2c-TZVPPall on C and H, and the energies' basis on other atoms.", "energies": "Single points on those structures, each with a search for lower electronic states, in x2c-TZVPPall (quadruple zeta from K on) with added diffuse functions, and with no counterpoise correction. Open shells are unrestricted, and so is a singlet where that lowers it. Each species has the spin that is lowest in ωB97M-V, which is the main method. ωB97M(2) is a double hybrid.", "CCSD(T)": "On restricted Hartree–Fock orbitals, in x2c-TZVPPall, plus MP2's change on going to x2c-QZVPPall with added diffuse functions. Hf to Hg instead have cc-pwCVTZ-PP and cc-pwCVQZ-PP, with core potentials. The valence is correlated, with any shells just under it, and the rest is frozen. It isn't extrapolated to a complete basis.", "thermal_terms": "An ideal gas at 1 bar, of rigid rotors with PBE0-D3(BJ)'s unscaled harmonic vibrations. The entropy of modes under about 100 cm⁻¹ is damped by Grimme's formula. Only one conformer counts, so entropies and free energies of floppy molecules are rough. All the methods share these terms, and the spin–orbit shift.", "charges_and_bond_orders": "Intrinsic charges and spin populations come from the DFT code's own form of intrinsic atomic orbitals, and bond orders are Wiberg–Mayer indices in similar orbitals.", "spin_orbit_coupling": "Its shift is that of self-consistent two-component PBE0, in a triple-zeta basis with spin–orbit core potentials on heavy atoms. A light degenerate radical has its first-order lowering instead, and a free F, Cl or Br atom has its hydride's shift plus that lowering (an atom's from the DFT code's built-in PBE atom)."}, "check_against_measurements": "This kind of step is unchecked, as the check had no such case. On 16 measured enthalpies of reductive elimination (of H2, CH4, SiH4 or a halogen, mostly from groups 13 and 14), ωB97M-V is off by a mean of 11 kJ/mol (3.7%), and passes the marks that were set beforehand.", "check_of_the_search": "Of 139 random reactions that were searched again, with 2.5 times the effort and other random starts, 0 of 263 species and 2 of 32 saddles came out over 4 kJ/mol lower. The largest fall in a barrier was 41 kJ/mol (13%). The reaction enthalpies moved by a mean of 0.1 kJ/mol (0.04%). That leaves out 1 whose repeat hadn't ended.", "products_less_reactants": {"enthalpy_at_298_K_kJ_per_mol": {"ωB97M-V": 104.5, "PBE0-D3(BJ)": 115.9, "r²SCAN-D4": 110.2, "ωB97M(2)": 109.6, "CCSD(T)": 107.8}, "agreement": "The 5 values agree on its sign. They span 11 kJ/mol, or 11% of ωB97M-V's.", "its_parts_kJ_per_mol": {"ωB97M-V electronic energy": 121.1, "spin–orbit shift": 0.0, "PBE0-D3(BJ) zero-point energy": -17.2, "heating to 298 K": 0.6}, "PBE0-D3(BJ)_entropy_at_298_K_J_per_mol_K": 190, "ωB97M-V_Gibbs_energy_at_1_bar_kJ_per_mol": {"298 K": 48, "500 K": 6, "700 K": -36}, "D3(BJ)_dispersion's_part_of_PBE0's_value_kJ_per_mol": 20.2}, "barrier": {"path": "One step, in the reactant's spin, in which a hydrogen moves from the ligand's β carbon to the centre, through a four-membered ring. No other mechanism was searched, and one may be faster.", "search": "It's the lowest found in 48 tries with the learned potential OrbMol-v2, refined in PBE0-D3(BJ). It was followed downhill to both sides in PBE0-D3(BJ) too.", "check_against_measurements": "This reaction counts as unchecked, as the check had too few cases like it. A check on 9 measured activation energies (of β-hydride elimination from alkyls of B, Al and Ga, and of the decay of SiH4, Si2H6 and GeH4) missed its marks, as only 5 gave a saddle in PBE0. With ωB97M-V added for such saddles, 9 of the same cases give one, and ωB97M-V is off by a mean of 10 kJ/mol (6.3%), and most on Si2H6, whose saddle lies under its products. Its changes between like molecules are 83% off, and too few are clear for a verdict.", "notes": ["In enthalpy the saddle lies below the separate products, so parting those takes more than this barrier."], "from_the_separate_reactants_to_the_saddle_without_tunnelling": {"enthalpy_at_298_K_kJ_per_mol": {"ωB97M-V": 68.1, "PBE0-D3(BJ)": 72.9, "r²SCAN-D4": 67.2, "ωB97M(2)": 71.2, "CCSD(T)": 69.8}, "agreement": "The 5 values agree on its sign. They span 6 kJ/mol, or 8% of ωB97M-V's.", "its_parts_kJ_per_mol": {"ωB97M-V electronic energy": 81.0, "spin–orbit shift": 0.0, "PBE0-D3(BJ) zero-point energy": -12.6, "heating to 298 K": -0.4}, "PBE0-D3(BJ)_entropy_at_298_K_J_per_mol_K": 6, "ωB97M-V_Gibbs_energy_at_1_bar_kJ_per_mol": {"298 K": 66, "500 K": 65, "700 K": 63}, "D3(BJ)_dispersion's_part_of_PBE0's_value_kJ_per_mol": 0.6}, "saddle_in_PBE0-D3(BJ)": {"imaginary_wavenumber_cm⁻¹": 342, "breaking": [{"bond": "C–H", "length_Å": 2.063, "order": 0.15}, {"bond": "La–C", "length_Å": 2.736, "order": 0.32}], "forming": [{"bond": "La–H", "length_Å": 2.135, "order": 0.66}], "moving_hydrogen's_intrinsic_charge_e": -0.28, "centre's_intrinsic_charge_e": 0.94, "atoms_Å": "La 0.000 0.000 0.000; C 0.635 -2.868 -2.925; C 1.120 -1.776 -1.980; C 2.475 -1.233 -2.415; C 1.112 -2.151 -0.515; H 1.329 -3.712 -2.900; H 0.562 -2.512 -3.957; H -0.347 -3.238 -2.624; H 0.408 -0.914 -2.185; H 2.815 -0.433 -1.751; H 3.222 -2.030 -2.376; H 2.445 -0.831 -3.430; H 0.473 -3.018 -0.311; H 2.117 -2.368 -0.143; C 2.441 2.828 -1.215; C 1.316 2.756 -0.230; C 0.246 3.795 -0.378; C 1.474 2.098 0.954; H 2.071 2.893 -2.237; H 3.106 1.968 -1.138; H 3.033 3.727 -1.004; H 0.276 1.500 -1.494; H 0.654 4.765 -0.072; H -0.617 3.585 0.255; H -0.089 3.873 -1.411; H 2.390 1.555 1.170; H 0.798 2.285 1.786; C -2.804 -1.514 -1.284; C -2.726 -0.081 -0.771; C -3.969 0.712 -1.158; C -2.368 -0.054 0.700; H -2.928 -1.556 -2.368; H -1.912 -2.097 -1.027; H -3.651 -2.024 -0.818; H -1.914 0.422 -1.382; H -3.890 1.745 -0.817; H -4.127 0.721 -2.241; H -4.850 0.271 -0.686; H -2.814 -0.893 1.240; H -2.686 0.882 1.176"}}, "rates": {"method": "Transition-state theory for this one path, with no tunnelling or recrossing. It's capped where the step or its reverse would outrun the collisions of hard spheres 5 Å across. It's the forward rate alone, in the high-pressure limit, so a small molecule at a reactor's pressure can be far slower, and a surface far faster. The rates aren't checked against measurements, and an error of 10 kJ/mol changes one 8-fold at 300 °C. The methods share their entropies, whose error can be tenfold too, and isn't in the spread.", "200 °C": {"log10_of_the_rate_per_s": {"ωB97M-V": 5.8, "PBE0-D3(BJ)": 5.3, "r²SCAN-D4": 5.9, "ωB97M(2)": 5.5, "CCSD(T)": 5.6}, "spread_across_methods_in_powers_of_ten": 0.6, "in_ωB97M-V": {"set_by": "the saddle", "ΔH_kJ_per_mol": 68, "log10_of_the_prefactor_of_exp(−ΔH/RT)_per_s": 13.3}}, "300 °C": {"log10_of_the_rate_per_s": {"ωB97M-V": 7.2, "PBE0-D3(BJ)": 6.8, "r²SCAN-D4": 7.3, "ωB97M(2)": 6.9, "CCSD(T)": 7.1}, "spread_across_methods_in_powers_of_ten": 0.5, "in_ωB97M-V": {"set_by": "the saddle", "ΔH_kJ_per_mol": 68, "log10_of_the_prefactor_of_exp(−ΔH/RT)_per_s": 13.4}}, "400 °C": {"log10_of_the_rate_per_s": {"ωB97M-V": 8.2, "PBE0-D3(BJ)": 7.9, "r²SCAN-D4": 8.3, "ωB97M(2)": 8.0, "CCSD(T)": 8.1}, "spread_across_methods_in_powers_of_ten": 0.4, "in_ωB97M-V": {"set_by": "the saddle", "ΔH_kJ_per_mol": 68, "log10_of_the_prefactor_of_exp(−ΔH/RT)_per_s": 13.5}}}, "species": [{"species": "La(iBu)3", "name": "triisobutyllanthanum", "formula": "C12H27La", "spin": "singlet", "starts_relaxed": {"by the learned potential": 48, "by DFT, until clearly higher": 3}, "in_PBE0-D3(BJ)": {"bonds_to_the_centre": [{"ligand": "iBu", "count": 3, "distances_Å": {"La–C": 2.474}, "bond_order": 0.79, "relaxed_force_constant_N_per_m": 119, "ligand's_intrinsic_charge_e": -0.34}], "angles_degrees": {"C–La–C": [119]}, "centre's_charge_e": {"intrinsic": 1.01, "Bader": 1.81}, "dipole_moment_D": 1.11, "highest_filled_level_eV": -5.49, "orbital_gap_eV": 4.67, "zero_point_energy_kJ_per_mol": 935.1, "entropy_at_298_K_J_per_mol_K": 601, "strongest_harmonic_infrared_bands_[cm⁻¹,km/mol]": [[510, 95], [2544, 704], [3030, 191], [3098, 160], [3120, 153]], "atoms_Å": "La 0.000 0.000 0.000; C 0.746 -2.786 -3.012; C 1.153 -1.727 -1.995; C 2.511 -1.124 -2.331; C 1.074 -2.160 -0.550; H 1.456 -3.616 -2.980; H 0.726 -2.389 -4.031; H -0.243 -3.187 -2.782; H 0.410 -0.887 -2.201; H 2.797 -0.346 -1.616; H 3.278 -1.900 -2.282; H 2.528 -0.685 -3.331; H 0.413 -3.022 -0.414; H 2.060 -2.399 -0.144; C 2.212 3.195 -1.504; C 1.051 2.574 -0.738; C -0.108 3.552 -0.592; C 1.419 1.940 0.583; H 1.907 3.547 -2.494; H 3.022 2.475 -1.633; H 2.608 4.044 -0.943; H 0.668 1.785 -1.466; H 0.214 4.416 -0.005; H -0.953 3.102 -0.062; H -0.468 3.907 -1.560; H 2.485 1.694 0.640; H 1.155 2.580 1.428; C -3.056 -1.154 -1.504; C -2.737 0.189 -0.860; C -3.803 1.229 -1.178; C -2.399 0.042 0.604; H -3.164 -1.073 -2.588; H -2.280 -1.897 -1.298; H -3.990 -1.544 -1.092; H -1.835 0.575 -1.441; H -3.546 2.196 -0.741; H -3.934 1.365 -2.256; H -4.759 0.915 -0.753; H -2.869 -0.843 1.042; H -2.687 0.924 1.185"}}, {"species": "LaH(iBu)2", "name": "hydridodiisobutyllanthanum", "formula": "C8H19La", "spin": "singlet", "starts_relaxed": {"by the learned potential": 32, "by DFT, until clearly higher": 4}, "in_PBE0-D3(BJ)": {"bonds_to_the_centre": [{"ligand": "H", "count": 1, "distances_Å": {"La–H": 2.146}, "bond_order": 0.86, "relaxed_force_constant_N_per_m": 93, "ligand's_intrinsic_charge_e": -0.37}, {"ligand": "iBu", "count": 2, "distances_Å": {"La–C": 2.45}, "bond_order": 0.82, "relaxed_force_constant_N_per_m": 125, "ligand's_intrinsic_charge_e": -0.32}], "angles_degrees": {"C–La–C": [114], "C–La–H": [118, 119]}, "centre's_charge_e": {"intrinsic": 1.01, "Bader": 1.84}, "dipole_moment_D": 3.27, "highest_filled_level_eV": -5.81, "orbital_gap_eV": 4.57, "zero_point_energy_kJ_per_mol": 634.6, "entropy_at_298_K_J_per_mol_K": 502, "strongest_harmonic_infrared_bands_[cm⁻¹,km/mol]": [[246, 157], [514, 128], [1264, 975], [2544, 231], [2555, 180]], "atoms_Å": "La 0.000 0.000 0.000; H -2.080 -0.502 0.172; C -0.414 2.107 -2.865; C 0.820 1.905 -1.994; C 2.062 2.513 -2.633; C 0.569 2.316 -0.563; H -0.623 3.175 -2.959; H -0.278 1.695 -3.867; H -1.306 1.647 -2.427; H 1.036 0.786 -2.048; H 2.250 2.104 -3.630; H 1.934 3.594 -2.724; H 2.945 2.333 -2.018; H -0.217 3.070 -0.485; H 1.474 2.687 -0.071; C 3.510 -0.602 -0.046; C 2.394 -1.576 0.310; C 2.912 -3.006 0.406; C 1.599 -1.095 1.499; H 3.139 0.424 -0.143; H 4.006 -0.871 -0.981; H 4.256 -0.595 0.751; H 1.732 -1.606 -0.617; H 3.394 -3.330 -0.520; H 2.100 -3.700 0.631; H 3.642 -3.076 1.216; H 1.146 -1.921 2.059; H 2.207 -0.492 2.178"}}, {"species": "Me2C=CH2", "name": "isobutene", "formula": "C4H8", "smiles": "C=C(C)C", "spin": "singlet"}], "run_times": ["search over shapes, conformers and spins, with the learned potential OrbMol-v2, 3 runs (12 to 40 atoms): 18 to 807 s each on 4 vCPUs (AMD EPYC, Intel Xeon).", "PBE0-D3(BJ) relaxations and vibrations, in the DFT code, 2 runs (28 to 40 atoms): 534 to 841 s each on 16 vCPUs (AMD EPYC).", "single points in four functionals, with PBE0's charges and bond orders, in the DFT code, 3 runs (28 to 40 atoms): 230 to 421 s each on 16 vCPUs (AMD EPYC).", "PBE0-D3(BJ) relaxations and vibrations, in the DFT code (12 atoms): 16 s on 4 vCPUs (AMD EPYC).", "single points in four functionals, with PBE0's charges and bond orders, in the DFT code (12 atoms): 53 s on 4 vCPUs (AMD EPYC).", "PBE0 single points without and with spin–orbit coupling, in the DFT code, 2 runs (40 atoms): 40 to 63 s each on 16 vCPUs (AMD EPYC).", "CCSD(T) in a triple-zeta basis, and MP2 in a quadruple-zeta one, in the DFT code, 3 runs (28 to 40 atoms): 47 to 118 s each on one H200.", "PBE0 single points without and with spin–orbit coupling, in the DFT code (28 atoms): 36 s on 8 vCPUs (AMD EPYC).", "PBE0 single points without and with spin–orbit coupling, in the DFT code (12 atoms): 4 s on 4 vCPUs (AMD EPYC).", "CCSD(T) in a triple-zeta basis, and MP2 in a quadruple-zeta one, in the DFT code (12 atoms): 16 s on 8 vCPUs (AMD EPYC).", "search for the saddle point, with the learned potential OrbMol-v2 (40 atoms): 1,239 s on 4 vCPUs (AMD EPYC).", "PBE0-D3(BJ) saddle search and vibrations, in the DFT code (40 atoms): 1,352 s on 16 vCPUs (AMD EPYC)."]}